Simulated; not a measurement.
{"formula": "Zr6NiZn5", "space_group": "Immm", "property": "relaxed structure and formation energy", "method": {"name": "r²SCAN", "program": "dft", "known_error": "On magnetic metals in our tests, it missed measured formation enthalpies by 0.08 eV per atom and volumes by 2% on average. Its competing phases and elements may have used any of our builds. Put on one zero, their energies agreed within 0.13 meV per atom in nine of ten, but about one magnetic run in fifty ended in another state."}, "notes": ["A learned potential took the relaxation's first steps, and DFT finished it. No distortion of lower symmetry was looked for, except any that an order of spins or orbitals brings, so the crystal may be unstable against one.", "The hull is built from a list of measured and predicted phases of these elements, in the same method. Most of those were relaxed by a learned potential and then loosely by DFT, which in a few left the potential's cell as it was.", "In our tests the cohesive energies of 22 transition metals missed by 0.4 eV per atom on average, and a compound carries its elements' errors in proportion.", "The states at the Fermi level are averaged over about 0.1 eV.", "A label such as Zr1 counts that element's sites, in the structure's order.", "The formation energy is relative to ω-Zr (lower in r²SCAN than its usual form), ferromagnetic fcc Ni and hcp Zn.", "Our list of phases has no other structure of this formula, so none was compared.", "r²SCAN can give a metal moments that are too large, or that the real one lacks, and can choose the wrong order."], "caution": "Some of these results are doubtful; see the notes after them.", "values": {"formation_energy_eV_per_atom": -0.299, "energy_above_hull_meV_per_atom": 45, "cohesive_energy_eV_per_atom": 4.15, "band_gap_eV": 0.0, "states_at_fermi_level_per_eV_per_atom": 0.3, "unenhanced_sommerfeld_coefficient_mJ_per_K2_per_mol_of_atoms": 0.71, "density_g_per_cm3": 7.14, "volume_Å3_per_atom": 18.07, "magnetic_order": "ferromagnetic", "kind_of_order_is_decided_in_this_method": false, "net_moment_μB_per_formula_unit": 1.97, "dimensions_of_bonding": 3, "is_polar": false, "nearest_neighbours_Å": {"Zr–Ni": 2.82, "Zr–Zn": 2.84}, "neighbours": {"Zr1": "2 Ni at 2.84 Å, 6 Zn (2 at 2.88 and 4 at 2.89 Å) and 6 Zr (1 at 3.23, 4 at 3.28 and 1 at 3.39 Å)", "Zr2": "1 Ni at 2.82 Å, 7 Zn at 2.84 to 2.88 Å and 6 Zr at 3.27 to 3.36 Å", "Ni": "8 Zr (4 at 2.82 and 4 at 2.84 Å) and 6 Zn (2 at 3.31 and 4 at 3.34 Å)", "Zn1": "8 Zr (4 at 2.84 and 4 at 2.89 Å), 4 Zn at 3.31 Å and 2 Ni at 3.31 Å", "Zn2": "8 Zr (4 at 2.85, 2 at 2.86 and 2 at 2.88 Å), 4 Zn (2 at 3.26 and 2 at 3.31 Å) and 2 Ni at 3.34 Å", "Zn3": "8 Zr (6 at 2.88 and 2 at 2.89 Å) and 6 Zn (2 at 3.26 and 4 at 3.31 Å)"}, "lowest_mixture_of_other_formulas": [{"formula": "ZrZn", "space_group": "Pm-3m", "share_of_atoms": 0.833, "formation_energy_eV_per_atom": -0.322, "structure_is_from": "the Materials Project"}, {"formula": "ZrNi", "space_group": "Cmcm", "share_of_atoms": 0.167, "formation_energy_eV_per_atom": -0.456, "structure_is_from": "the Materials Project"}], "energy_above_that_mixture_meV_per_atom": 45}, "structure": {"cell": {"a": 4.676, "b": 6.622, "c": 14.007}, "sites": [["Zr", "4g", 0, 0.244, 0], ["Zr", "8l", 0, 0.2533, 0.3362], ["Ni", "2b", 0, 0.5, 0.5], ["Zn", "2c", 0.5, 0.5, 0], ["Zn", "4i", 0, 0, 0.1706], ["Zn", "4j", 0.5, 0, 0.333]], "relaxed_in": "r²SCAN", "before_relaxation": {"source": "a calculated one from the Alexandria database", "space_group": "Immm", "cell": {"a": 4.707, "b": 6.637, "c": 14.13}, "sites": [["Zr", "4g", 0, 0.2436, 0], ["Zr", "8l", 0, 0.2537, 0.3363], ["Ni", "2b", 0, 0.5, 0.5], ["Zn", "2c", 0.5, 0.5, 0], ["Zn", "4i", 0, 0, 0.1709], ["Zn", "4j", 0.5, 0, 0.333]]}}, "notes_on_the_results": {"notes": ["The magnetic order is undecided, since the lowest states are too close to rank with confidence."]}, "run_times": {"relaxation_and_ground_state": ["The learned potential PET-OMat, first guess at the structure, which DFT may not use (12 atoms): 9 s on 4 vCPUs (Intel Xeon).", "r²SCAN single point, 3 runs (12 atoms): from 14 s (144 k-points, light settings) to 21 s (144 k-points, spin-polarised, light settings) on 4 vCPUs (AMD EPYC), summing to 53 s.", "r²SCAN single point, 10 runs (spin-polarised): from 9 s (12 atoms, 192 k-points, light settings) to 84 s (48 atoms, 80 k-points, light settings) on 16 vCPUs (AMD EPYC), summing to 4.6 min.", "r²SCAN relaxation (12 atoms, 200 k-points, spin-polarised, 4 steps): 16 s on 16 vCPUs (AMD EPYC).", "r²SCAN single point with band energies (12 atoms, 432 k-points, bands at 175 k-points, spin-polarised): 36 s on 16 vCPUs (AMD EPYC).", "Together these used 91 vCPU-minutes."]}}